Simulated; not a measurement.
{"formula": "Rb2MgGeBr6", "space_group": "Fm-3m", "property": "Bader charges", "method": {"name": "r²SCAN+rVV10, with Bader's analysis of the density", "program": "our DFT code", "known_error": "In our tests on over 100 crystals, our DFT code's and VASP's mean charges of an element differed by 0.01 e in the median, and by about 0.3 e at most, in perchlorates, where our DFT code's match a calculation with all the electrons."}, "notes": ["A Bader charge is not an oxidation state: in a salt it's usually smaller, and in an alloy it also counts how the atoms share the space.", "Our own script averages the atoms' charges, and gives any maximum of the density on a bond between two like atoms of a non-metal or metalloid to those atoms.", "The remaining notes are on the crystal's structure and ground state.", "The gap of a halide in r²SCAN+rVV10 is typically 25 to 35% too narrow, by our tests."], "values": {"mean_charges_e": {"Rb": 0.88, "Mg": 1.71, "Ge": 1.06, "Br": -0.76}, "mean_basin_volumes_Å3": {"Rb": 30.4, "Mg": 5.9, "Ge": 16.4, "Br": 38.4}}, "structure": {"cell": {"a": 10.784}, "sites": [["Rb", "8c", 0.25, 0.25, 0.25], ["Mg", "4a", 0, 0, 0], ["Ge", "4b", 0.5, 0.5, 0.5], ["Br", "24e", 0.2453, 0, 0]], "relaxed_in": "r²SCAN+rVV10", "starting_structure": "a calculated one from the Alexandria database"}, "ground_state": {"method": "r²SCAN+rVV10", "program": "our DFT code", "energy_above_hull_meV_per_atom": 41, "magnetic_order": "none"}, "run_times": {"this_property": ["Our DFT code, r²SCAN+rVV10 single point with Bader charges (10 atoms, 5×5×5 k-mesh): 25 s on 4 vCPUs (Intel Xeon)."]}}